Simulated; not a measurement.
{"formula": "NaBiMoReO8", "space_group": "I-4", "property": "effective masses", "method": {"name": "r²SCAN+U without spin–orbit coupling or phonons, as the bare bands' conductivity masses, averaged over each edge's carriers at 300 K", "program": "The DFT code and BoltzTraP2 26.3.1"}, "notes": ["A carrier's mass is the harmonic mean over directions.", "The distance to the next band is the least at one k-point, among the states within 0.1 eV of the edge.", "The masses are averaged over magnetic domains.", "The moments are held in their order, which a real crystal may have lost at 300 K. Another order, even of nearly the same energy, can halve or double a heavy mass.", "Values are capped at 50 mₑ. A heavier mass is only rough, and the interpolation's noise can make it far too light.", "These masses can depend strongly on the U, and with the same U two codes differed by a quarter in one of our tests. Real carriers in such a crystal may hop as small polarons, which are left out.", "The remaining notes are on the crystal's structure and ground state.", "The ground state's two gaps alone don't show whether spin–orbit coupling has inverted the bands.", "With spin–orbit coupling a gap in r²SCAN+U is usually too narrow, unless the bands are inverted, so it needn't be nearer the real one than the gap without.", "r²SCAN+U can choose the wrong magnetic order, or give one to a crystal that really has none."], "caution": "Some of these results are doubtful; see the notes after them.", "values": {"electron_mass_mₑ": 4.7, "electron_masses_by_direction_mₑ": {"in the ab plane": 3.9, "along c": 7.5}, "electron_density_of_states_mass_mₑ": 6.1, "effective_density_of_conduction_states_at_300_K_per_cm3": 3.8e+20, "distance_to_the_next_conduction_band_of_its_spin_eV": 0.04, "hole_mass_mₑ": 3.5, "hole_masses_by_direction_mₑ": {"in the ab plane": 2.4, "along c": "over 50"}, "hole_density_of_states_mass_mₑ": 8.0, "effective_density_of_valence_states_at_300_K_per_cm3": 5.7e+20, "distance_to_the_next_valence_band_of_its_spin_eV": 2.62}, "structure": {"cell": {"a": 5.287, "c": 11.505}, "sites": [["Na", "2a", 0, 0, 0], ["Bi", "2c", 0, 0.5, 0.25], ["Mo", "2b", 0, 0, 0.5], ["Re", "2d", 0, 0.5, 0.75], ["O", "8g", 0.147, 0.2381, 0.4141], ["O", "8g", 0.1568, 0.7447, 0.8283]], "relaxed_in": "r²SCAN+U (U = 2.7 eV on Mo)", "starting_structure": "a calculated one from the Open Quantum Materials Database"}, "ground_state": {"method": "r²SCAN+U", "program": "dft", "energy_above_hull_meV_per_atom": 75, "magnetic_order": "antiferromagnetic"}, "notes_on_the_results": {"notes": ["Spin–orbit coupling, which is left out, takes much of r²SCAN+U's gap, so the real masses may be far from these, and even several times lighter.", "Holes: 2.37 mₑ in the ab plane and 85 along c, with a harmonic mean of 3.50. Their density-of-states mass, with all bands and valleys, is 7.99 mₑ. At the edge's own wavevector, the next band of its spin lies 3.15 eV lower. Among the states within 0.1 eV of the edge, that vertical distance falls to about 2.62 eV.", "The gap of these bands, 0.74 eV, is well under HSE06's, 1.63, but HSE06 can overstate the gaps of such compounds, so either may be the nearer.", "The magnetic cell is twice as large as the crystal's primitive cell. That folds the bands, so the next band can be the same one, brought from another wavevector.", "The remaining notes are on the crystal's structure and ground state.", "Where a spin is spread over several atoms, as here, the gap in r²SCAN+U was mostly from a tenth to nearly all of HSE06's in our tests."], "on_the_method": {"known_error": "We have no test on magnets or on bands as narrow as its electrons' and holes', whose masses depend strongly on the functional and the U, and whose real carriers often hop as small polarons."}}, "run_times": {"this_property": ["r²SCAN+U single point with band energies, 6 runs (24 atoms, 128 k-points, spin-polarised): from 29 s (bands at 1 k-point) to 5.2 min (bands at 320 k-points) on 16 vCPUs, summing to 15 min.", "BoltzTraP2, band interpolation and Boltzmann transport (24 atoms, 8 bands, 620 irreducible k-points): 7 s on 4 vCPUs (Intel Xeon).", "Together these used 4.1 vCPU-hours."]}}